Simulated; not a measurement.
{"formula": "HfRhIn", "space_group": "P-62m", "property": "electric field gradients and quadrupole couplings", "method": {"name": "r²SCAN", "program": "dft", "known_error": "In our tests on 74 crystals, none a known magnet or with a U, 83 quadrupole couplings lay typically 10% from the measured ones, but small ones can be far off, and in four salts with nearly degenerate d orbitals Fe's Mössbauer splittings were mostly 1.6 to 3 times too large."}, "notes": ["The gradients are for atoms at rest. Vzz is the tensor's principal value of largest size. A coupling is the size of eQVzz/h, for the isotope's tabulated quadrupole moment Q (Stone, IAEA, INDC(NDS)-0833, 2021). A site's number counts its element's sites in the structure's order.", "Spin–orbit coupling is left out, which can move the gradients at and beside Hf and In. In our tests it moved some heavy elements' by next to nothing, and Bi's in Bi₂Se₃ by over half.", "The gradients are those of the magnetic state, whose order, uneven filling of the orbitals or slight distortion can give a site a gradient or an asymmetry that the structure's symmetry forbids. Where it makes a site's atoms differ, the largest is given. An NQR line leaves out the hyperfine field of that order, which would split it."], "caution": "Some of these results are doubtful; see the notes after them.", "structure": {"cell": {"a": 7.636, "c": 3.28}, "sites": [["Hf", "3f", 0.3903, 0, 0], ["Rh", "1a", 0, 0, 0], ["Rh", "2d", "1/3", "2/3", 0.5], ["In", "3g", 0.7218, 0, 0.5]], "relaxed_in": "r²SCAN", "starting_structure": "a calculated one from the Alexandria database"}, "values": {"sites": {"Hf": {"Vzz_1e21_V_per_m2": 7.38, "asymmetry": 0.87, "isotope": "177Hf", "quadrupole_coupling_size_MHz": 602, "highest_NQR_line_MHz": 118}, "Rh1": {"Vzz_1e21_V_per_m2": 12.4, "asymmetry": 0.0}, "Rh2": {"Vzz_1e21_V_per_m2": 13.7, "asymmetry": 0.0}, "In": {"Vzz_1e21_V_per_m2": 10.5, "asymmetry": 0.16, "Vzz_axis": "along c", "isotope": "115In", "quadrupole_coupling_size_MHz": 196, "highest_NQR_line_MHz": 32.5}}}, "ground_state": {"method": "r²SCAN", "program": "dft", "energy_above_hull_meV_per_atom": 46, "magnetic_order": "ferromagnetic", "kind_of_order_is_decided_in_this_method": false}, "notes_on_the_results": {"notes": ["By Löwdin's projections, In's p orbital along the axis of Vzz holds 0.73 electrons, and the two across it 0.88 each on average. These counts move charge from anions to cations, so they compare only between sites with like neighbours, and to about 0.03 electron. In our tests an imbalance of under 0.2 electron followed the gradient poorly.", "At Hf, Rh1 and Rh2, a coarser mesh of k-points may change the gradient by up to a quarter, or by 0.04 × 10²¹ V/m² where it is small.", "Where the asymmetry is near 1, Vzz's sign and axis say little.", "The remaining notes are on the crystal's structure and ground state.", "The magnetic order is undecided, since the lowest states are too close to rank with confidence. DFT often gives a metal weak moments that the real one lacks, so this one's may not be real."]}, "run_times": {"this_property": ["r²SCAN single point with electric field gradients, 2 runs (9 atoms, spin-polarised): 88 s (1,539 k-points) and 2.6 min (3,025 k-points) on 16 vCPUs (Intel Xeon).", "r²SCAN single point (9 atoms, 720 k-points, spin-polarised): 4.6 min on 4 vCPUs (Intel Xeon).", "Together these used 83 vCPU-minutes."]}}